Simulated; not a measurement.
{"material": "NiAl(110) on Sr₂TiO₄(001) (K₂NiF₄ structure)", "family": "metal films on oxides and halides", "design": {"metal": "NiAl(110)", "substrate": "Sr2TiO4(001)"}, "interface": "NiAl(110) on Sr₂TiO₄(001) (K₂NiF₄ structure)", "metal_structure": "caesium chloride", "model": "A clean film on a clean face, at 0 K. It is strained to a common cell with at least six of its atoms to a layer, and never to a smaller one or a multiple of that, even where the two lattices match, so it usually meets the face at many different sites. The work of adhesion is the work to part them, or twice the metal's surface energy if that is less. The contact angle follows from it by the Young–Dupré equation.", "method": "r²SCAN+rVV10 with PAW at 450 eV, in the DFT code. The learned potential PET-MAD searched for the face's reconstruction and the film's placing, and DFT relaxed the lowest that it found, with the ceramic's lower half held and the film's outer layers rigid. There is no dipole correction. Each material's crystal and surface energy, and an insulator's band edges, were calculated once beforehand, and aren't among this design's timed runs.", "check_against_measurements": {"summary": "The work of adhesion was compared with published wetting, mostly read at second hand (Harding 1970, Ogino 1973, Li 1992, Gladkikh 2015, and others). Nearly all is of liquid drops, whose works were divided by 0.78, the median ratio of the liquids' measured tensions to the calculated surface energies. On 46 pairs, changes were 0.73 J/m² off, against 0.84 for predicting none, but changes of substrate alone were no better than predicting none, and Fe, Co and Ni on silica came out about 1 J/m² too low. So the least change is supported only for a change of metal. A single contact angle, fitted to all pairs, does better, at 0.60. Pairs that reacted in the laboratory were left out, though some are allowed here, such as Ti on MgO. The angle was not scored, and the height and the barrier are unchecked. Three pairs that were found later, on Y₂O₃ and BaTiO₃, were missed by 0.4 to 0.6 J/m², and leave those figures nearly as they are. Only 16 of the listed crystals were compared, so the rest are unchecked, as are films of Sb, Bi and compounds.", "properties": {"work of adhesion": {"bar": "missed, with an error in a change of 0.73 J/m² where at most 0.45 was allowed, and 73% of signs right where 80% were needed", "least_change_taken_as_resolved": "0.8 J/m²"}}, "failed": {"a work of adhesion's change between two substrates": "an error in a change of 0.68 J/m², against a bar of 0.45 and 0.60 for predicting no change"}}, "warnings": ["A barrier below about 1 eV may be no barrier at all, since r²SCAN's Fermi level stops near its own conduction edge, which lies up to 0.8 eV below HSE06's.", "There is no Hubbard U, and no spin unless the metal is a magnet, so electrons that pass to the oxide's cations are poorly described.", "The film is perfectly ordered, and none of its elements is let gather at a face. Its contact angle is only formal."], "caution": "Some of these results are doubtful; see the notes after them.", "work_of_adhesion_J_per_m2": 1.16, "work_to_part_J_per_m2": 1.16, "work_to_part_before_sides_relax_J_per_m2": 2.08, "work_to_part_by_PET_MAD_J_per_m2": 0.75, "given_back_as_sides_relax_J_per_m2": {"film": 0.59, "ceramic": 0.34}, "contact_angle_degrees": 115, "metal_surface_energy_J_per_m2": 2.0, "ceramic_surface_energy_mean_of_both_faces_J_per_m2": 0.91, "first_layer_above_highest_ceramic_atom_angstrom": 2.51, "first_layer_to_nearest_ceramic_atom": {"Al–O": {"least_angstrom": 1.84, "mean_angstrom": 2.81, "film_atoms": 4, "film_atoms_near_the_least": 2, "near_means_within_angstrom": 0.35}, "Al–Sr": {"least_angstrom": 3.18, "mean_angstrom": 3.19, "film_atoms": 4, "film_atoms_near_the_least": 4, "near_means_within_angstrom": 0.35}, "Al–Ti": {"least_angstrom": 4.13, "mean_angstrom": 4.76, "film_atoms": 4, "film_atoms_near_the_least": 2, "near_means_within_angstrom": 0.35}, "Ni–O": {"least_angstrom": 3.44, "mean_angstrom": 3.46, "film_atoms": 4, "film_atoms_near_the_least": 4, "near_means_within_angstrom": 0.35}, "Ni–Sr": {"least_angstrom": 3.36, "mean_angstrom": 3.52, "film_atoms": 4, "film_atoms_near_the_least": 4, "near_means_within_angstrom": 0.35}, "Ni–Ti": {"least_angstrom": 5.13, "mean_angstrom": 5.26, "film_atoms": 4, "film_atoms_near_the_least": 4, "near_means_within_angstrom": 0.35}}, "in_the_top_angstrom_of_a_cell_of_the_bare_face": "1 O and 1 Sr", "area_angstrom2": 45.0, "film_principal_strains": [0.0172, -0.041], "angle_as_laid_between_film_shortest_in_plane_bond_and_face_shortest_repeat_degrees": 11.3, "k_mesh": [5, 3, 1], "electron_barrier_with_HSE06_edges_eV": 0.07, "ceramic_HSE06_gap_on_its_mesh_eV": 3.54, "barrier_range_over_the_middle_atoms_eV": 0.94, "barrier_definition": "The bulk's HSE06 conduction edge, lined up on the electrostatic potential at the slab's middle atoms, less the slab's r²SCAN+rVV10 Fermi level. The range is the span of those atoms' line-ups. That span is between single sites of a thin, relaxed slab, and isn't the mean's error. In 173 test designs the innermost atoms alone moved the mean by at most about 0.25 eV.", "bulk_HSE06_and_r2SCAN_edges_seconds_on_16_CPUs": 85, "crystals": ["Sr₂TiO₄ is indexed in I4/mmm, with a = 3.875 Å, c = 12.558 Å, as DFT relaxed it. It started from the Crystallography Open Database's entry 1517788, which PET-MAD relaxed first.", "NiAl is indexed in Pm-3m, with a = 2.857 Å, as DFT relaxed it. It started from the Crystallography Open Database's entry 9008802, which PET-MAD relaxed first."], "structure_relaxed_by_PET_MAD": {"cell_angstrom": [[3.875, 3.875, 0.0], [-7.75, 3.875, 0.0], [0.0, 0.0, 30.344]], "elements": ["O", "O", "O", "Sr", "Sr", "Sr", "Ti", "Ti", "Ti", "O", "O", "O", "O", "O", "O", "Sr", "Sr", "Sr", "O", "O", "O", "O", "O", "O", "Sr", "Sr", "Sr", "Ti", "Ti", "Ti", "O", "O", "O", "O", "O", "O", "Sr", "Sr", "Sr", "O", "O", "O", "Al", "Al", "Al", "Al", "Ni", "Ni", "Ni", "Ni", "Al", "Al", "Al", "Al", "Ni", "Ni", "Ni", "Ni", "Al", "Al", "Al", "Al", "Ni", "Ni", "Ni", "Ni", "Al", "Al", "Al", "Al", "Ni", "Ni", "Ni", "Ni"], "positions_angstrom": [[-3.874, 3.878, 5.5], [0.001, 0.003, 5.5], [0.001, 3.878, 5.5], [-1.941, 5.809, 5.659], [-5.816, 5.809, 5.659], [-1.941, 1.934, 5.659], [-3.876, 3.873, 7.447], [-3.876, 7.748, 7.447], [-0.001, 3.873, 7.447], [-1.939, 3.872, 7.456], [-5.814, 3.872, 7.456], [1.936, 3.872, 7.456], [-3.879, 5.811, 7.457], [-0.004, 1.936, 7.457], [-0.004, 5.811, 7.457], [-1.938, 5.812, 9.307], [1.938, 1.938, 9.307], [-1.938, 1.938, 9.307], [-3.875, 3.875, 9.466], [0.0, 0.0, 9.466], [-0.0, 3.875, 9.466], [-1.833, 5.718, 11.875], [1.946, 1.94, 11.748], [-2.028, 2.036, 11.875], [-3.907, 3.909, 11.941], [0.003, 0.001, 11.939], [0.038, 3.84, 11.94], [-1.926, 5.806, 13.758], [1.94, 1.937, 13.806], [-1.941, 1.947, 13.76], [-3.834, 5.804, 13.746], [-0.024, 1.949, 13.744], [0.009, 5.821, 14.022], [-1.925, 3.88, 14.022], [-5.796, 3.846, 13.743], [1.933, 3.91, 13.748], [-3.911, 3.92, 15.699], [0.004, -0.001, 15.586], [0.049, 3.837, 15.699], [-2.106, 5.999, 16.038], [-5.804, 5.815, 15.617], [-1.748, 1.765, 16.037], [2.295, 5.478, 17.854], [-0.492, 8.269, 18.812], [4.401, 7.251, 18.812], [-2.265, 6.163, 17.854], [2.994, 2.989, 18.698], [0.015, 5.823, 18.793], [4.789, 4.782, 18.697], [1.954, 7.758, 18.792], [3.892, 3.886, 20.728], [0.984, 6.794, 20.77], [5.83, 5.823, 20.717], [-0.949, 4.852, 20.77], [1.487, 4.385, 20.804], [-1.451, 7.261, 20.806], [3.393, 6.292, 20.806], [0.517, 9.23, 20.803], [2.441, 5.337, 22.824], [-0.465, 8.243, 22.824], [4.378, 7.275, 22.824], [-2.403, 6.306, 22.824], [2.925, 2.915, 22.824], [0.019, 5.822, 22.824], [4.863, 4.853, 22.824], [1.957, 7.759, 22.824], [3.894, 3.884, 24.844], [0.988, 6.79, 24.844], [5.832, 5.822, 24.844], [-0.95, 4.853, 24.844], [1.472, 4.368, 24.844], [-1.434, 7.275, 24.844], [3.41, 6.306, 24.844], [0.503, 9.212, 24.844]]}, "structure_relaxed_by_DFT": {"cell_angstrom": [[3.875, 3.875, 0.0], [-7.75, 3.875, 0.0], [0.0, 0.0, 30.344]], "elements": ["O", "O", "O", "Sr", "Sr", "Sr", "Ti", "Ti", "Ti", "O", "O", "O", "O", "O", "O", "Sr", "Sr", "Sr", "O", "O", "O", "O", "O", "O", "Sr", "Sr", "Sr", "Ti", "Ti", "Ti", "O", "O", "O", "O", "O", "O", "Sr", "Sr", "Sr", "O", "O", "O", "Al", "Al", "Al", "Al", "Ni", "Ni", "Ni", "Ni", "Al", "Al", "Al", "Al", "Ni", "Ni", "Ni", "Ni", "Al", "Al", "Al", "Al", "Ni", "Ni", "Ni", "Ni", "Al", "Al", "Al", "Al", "Ni", "Ni", "Ni", "Ni"], "positions_angstrom": [[-3.874, 3.878, 5.5], [0.001, 0.003, 5.5], [0.001, 3.878, 5.5], [-1.941, 5.809, 5.659], [-5.816, 5.809, 5.659], [-1.941, 1.934, 5.659], [-3.876, 3.873, 7.447], [-3.876, 7.748, 7.447], [-0.001, 3.873, 7.447], [-1.939, 3.872, 7.456], [-5.814, 3.872, 7.456], [1.936, 3.872, 7.456], [-3.879, 5.811, 7.457], [-0.004, 1.936, 7.457], [-0.004, 5.811, 7.457], [-1.938, 5.812, 9.307], [1.938, 1.938, 9.307], [-1.938, 1.938, 9.307], [-3.875, 3.875, 9.466], [0.0, 0.0, 9.466], [0.0, 3.875, 9.466], [-1.842, 5.723, 11.841], [1.942, 1.94, 11.722], [-2.026, 2.031, 11.841], [-3.899, 3.905, 11.934], [0.003, 0.001, 11.93], [0.031, 3.849, 11.934], [-1.93, 5.813, 13.733], [1.942, 1.94, 13.784], [-1.935, 1.943, 13.733], [-3.841, 5.806, 13.724], [-0.026, 1.948, 13.722], [0.004, 5.815, 13.979], [-1.933, 3.877, 13.979], [-5.801, 3.847, 13.723], [1.932, 3.907, 13.724], [-3.904, 3.913, 15.668], [0.005, 0.002, 15.569], [0.04, 3.844, 15.669], [-2.104, 5.99, 16.008], [-5.809, 5.814, 15.588], [-1.756, 1.769, 16.007], [2.281, 5.486, 17.836], [-0.498, 8.27, 18.776], [4.401, 7.246, 18.775], [-2.26, 6.152, 17.836], [3.001, 2.997, 18.694], [0.012, 5.821, 18.778], [4.777, 4.77, 18.693], [1.952, 7.758, 18.777], [3.891, 3.883, 20.718], [0.976, 6.797, 20.739], [5.828, 5.821, 20.674], [-0.945, 4.844, 20.74], [1.489, 4.385, 20.765], [-1.458, 7.257, 20.766], [3.389, 6.286, 20.767], [0.517, 9.232, 20.765], [2.439, 5.336, 22.787], [-0.467, 8.242, 22.787], [4.376, 7.273, 22.787], [-2.405, 6.304, 22.787], [2.924, 2.914, 22.787], [0.017, 5.82, 22.787], [4.861, 4.851, 22.787], [1.955, 7.758, 22.787], [3.892, 3.883, 24.807], [0.986, 6.789, 24.807], [5.83, 5.82, 24.807], [-0.952, 4.851, 24.807], [1.47, 4.367, 24.807], [-1.436, 7.273, 24.807], [3.408, 6.304, 24.807], [0.502, 9.211, 24.807]]}, "notes_on_the_results": {"warnings": ["The first layer has been pulled out of shape. For 2 of its 4 Al, the nearest atom of the film's other layers is 3.23 Å away, against 2.44 Å as it was laid. Parting the film just behind that layer wasn't calculated.", "The ceramic's top, from which the height is taken, is at its highest O, and 0.28 Å above the bare face's. Of the atoms in its outer 1 Å, 2 of 3 O have risen by 0.28 Å, 2 of 3 Sr have risen by 0.11 Å and 1 of 3 O has sunk by 0.13 Å. The rest have kept their heights within 0.1 Å."]}, "run_times": ["search of a film's placings with PET-MAD (74 atoms): 52 s on 16 vCPUs (AMD EPYC).", "r²SCAN+rVV10 relaxation of a slab, 5 runs (32 to 74 atoms): 38 to 326 s each on 16 vCPUs (AMD EPYC, Intel Xeon).", "r²SCAN+rVV10 levels of a slab (74 atoms): 91 s on 16 vCPUs (Intel Xeon)."]}